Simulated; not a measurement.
{"formula": "SrBiBS4", "space_group": "C2/m", "property": "relaxed structure and formation energy", "method": {"name": "r²SCAN+rVV10", "program": "dft", "known_error": "On compounds with a large volume per atom in our tests, it missed measured formation enthalpies by 0.06 eV per atom and volumes by 1.7% on average. Its competing phases and elements may have used any of our builds. Put on one zero, their energies agreed within 0.13 meV per atom in nine of ten, but about one magnetic run in fifty ended in another state."}, "notes": ["A learned potential took the relaxation's first steps, and DFT finished it. No distortion of lower symmetry was looked for, except any that an order of spins or orbitals brings, so the crystal may be unstable against one.", "The values with spin–orbit coupling rest on a further run, with no atom moved. All the others leave it out. In our tests on four compounds of Pb, formation energies lay 0.12 eV per atom below measured enthalpies on average without the coupling, and 0.03 below with it.", "The hull is built from a list of measured and predicted phases of these elements, in the same method. Most of those were relaxed by a learned potential and then loosely by DFT, which in a few left the potential's cell as it was.", "Without spin–orbit coupling, which lowers free atoms of Tl, Pb, Bi and Po, the cohesive energy is too high.", "A label such as S1 counts that element's sites, in the structure's order.", "Our list of phases has no other structure of this formula, so none was compared.", "Without spin–orbit coupling, the gap in r²SCAN+rVV10 of a compound of Pb, Bi or Po can be far wider than the real one, as it is in PbTe and Bi₂Te₃.", "With spin–orbit coupling a gap in r²SCAN+rVV10 is usually too narrow, so it needn't be nearer the real one than the gap without."], "structure": {"cell": {"a": 14.269, "b": 6.168, "c": 7.489, "beta": 102.11}, "sites": [["Sr", "4i", 0.1836, 0, 0.1862], ["Bi", "4i", 0.4605, 0, 0.2421], ["B", "4i", 0.1058, 0, 0.6533], ["S", "4i", 0.0343, 0, 0.8241], ["S", "4i", 0.3383, 0, 0.9432], ["S", "8j", 0.1411, 0.2518, 0.5661]], "relaxed_in": "r²SCAN+rVV10", "before_relaxation": {"source": "a calculated one, made by putting other elements into a structure from the Materials Project or the Crystallography Open Database and relaxing it with the learned potential PET-OMat", "space_group": "C2/m", "cell": {"a": 14.463, "b": 6.225, "c": 7.642, "beta": 102.11}, "sites": [["Sr", "4i", 0.1837, 0, 0.1742], ["Bi", "4i", 0.4597, 0, 0.2422], ["B", "4i", 0.1061, 0, 0.6591], ["S", "4i", 0.0326, 0, 0.8228], ["S", "4i", 0.3386, 0, 0.9457], ["S", "8j", 0.1427, 0.2497, 0.5751]]}}, "values": {"formation_energy_eV_per_atom": -1.064, "energy_above_hull_meV_per_atom": 19, "cohesive_energy_eV_per_atom": 4.36, "band_gap_eV": 1.95, "gap_is_direct": false, "least_direct_gap_eV": 2.09, "density_g_per_cm3": 4.49, "volume_Å3_per_atom": 23.02, "magnetic_order": "none", "formation_energy_with_spin_orbit_eV_per_atom": -1.025, "band_gap_with_spin_orbit_eV": 1.65, "least_direct_gap_with_spin_orbit_eV": 1.87, "dimensions_of_bonding": 3, "is_polar": false, "nearest_neighbours_Å": {"B–S": 1.8, "Bi–S": 2.53, "Sr–S": 3.08}, "neighbours": {"Sr": "9 S at 3.08 to 3.41 Å", "Bi": "5 S (1 at 2.53, 2 at 2.72 and 2 at 3.13 Å) [3 more S at 3.44 to 3.50 Å]", "B": "3 S at 1.80 Å", "S1": "1 B at 1.80 Å, 2 Sr at 3.08 and 3.09 Å and 2 Bi at 3.13 Å", "S2": "1 Bi at 2.53 Å and 3 Sr (1 at 3.14 and 2 at 3.23 Å)", "S3": "1 B at 1.80 Å, 1 Bi at 2.72 Å (B–S–Bi 94°) and 2 Sr at 3.18 and 3.41 Å"}, "shortest_distances_of_other_pairs_Å": {"Bi–B": 3.37, "Bi–Bi": 3.79, "Sr–Bi": 3.88}, "lowest_mixture_of_other_formulas": [{"formula": "SrB2S4", "space_group": "P2_1/c", "share_of_atoms": 0.5, "formation_energy_eV_per_atom": -1.119, "structure_is_from": "the Materials Project"}, {"formula": "Sr4Bi6S13", "space_group": "P2_1/m", "share_of_atoms": 0.411, "formation_energy_eV_per_atom": -1.178, "structure_is_by_analogy": true}, {"formula": "Bi2S3", "space_group": "Pnma", "share_of_atoms": 0.089, "formation_energy_eV_per_atom": -0.454, "structure_is_from": "the Materials Project"}], "energy_above_that_mixture_meV_per_atom": 19}, "notes_on_the_results": {"notes": ["Through its 9 S, Sr shares a face with 1 Bi, edges with 5 Sr, 2 Bi and 1 B, and corners with 2 Sr, 4 Bi and 4 B. Through its 5 S, Bi shares a face with 1 Sr, edges with 2 Sr and 2 B, and corners with 4 Sr and 2 Bi (Bi–S–Bi 161°). Through its 3 S, B shares edges with 1 Sr and 2 Bi, and corners with 4 Sr.", "The formation energy is relative to fcc Sr (ferromagnetic in r²SCAN+rVV10, unlike the real metal; the moments lower that metal by about 8 meV per Sr atom), rhombohedral Bi, α-rhombohedral B and orthorhombic S₈.", "No moments survive from a start with parallel spins.", "The band gap is indirect, from the zone-boundary point k = (1, 0, 0) to a point near k = (0.58, 0.49, −0.34). The least direct gap lies at the zone-boundary point k = (1, 0, 0). Here k is in the reciprocal axes of the conventional cell."]}, "run_times": {"relaxation_and_ground_state": ["The learned potential PET-MAD, first guess at the structure, which DFT may not use (14 atoms): 15 s on 4 vCPUs (AMD EPYC).", "r²SCAN+rVV10 single point, 2 runs (14 atoms): 12 s (30 k-points) and 15 s (36 k-points, spin-polarised) on 4 vCPUs (AMD EPYC).", "r²SCAN+rVV10 single point (14 atoms, 120 k-points): 9 s on 16 vCPUs (AMD EPYC).", "r²SCAN+rVV10 relaxation (14 atoms, 36 k-points, 9 steps): 13 s on 16 vCPUs (AMD EPYC).", "r²SCAN+rVV10 single point with band energies, 2 runs (14 atoms, 36 k-points): 7 s (bands at 31 k-points) and 12 s (bands at 78 k-points) on 16 vCPUs (AMD EPYC).", "r²SCAN+rVV10+SOC single point with band energies, 2 runs (14 atoms, 30 k-points): 12 s (bands at 11 k-points) and 25 s (with a search for the band edges over many further k-points) on 16 vCPUs (AMD EPYC).", "Together these used 24 vCPU-minutes."]}}